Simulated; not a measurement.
{"formula": "MgRuSi2", "space_group": "Cmcm", "property": "Mössbauer parameters", "of": {"nucleus": "99Ru"}, "method": {"name": "r²SCAN", "program": "dft", "known_error": "In our tests its isomer shifts missed 11 measured ones by 0.06 mm/s on average, of a range of 1.9."}, "notes": ["The parameters are for atoms at rest. Velocities are for the γ ray of 89.4 keV. The coupling is eQVzz, for the excited level's tabulated quadrupole moment Q of +231 mb (Stone, IAEA, INDC(NDS)-0833, 2021).", "The isomer shift is against Ru metal, from the density at the nucleus by a straight line that is fitted to the measured shifts of 11 sites. Four of those are complex ions, which we calculated in salts of our own choice. We haven't compared this nucleus's calculated couplings with measured ones."], "structure": {"cell": {"a": 3.131, "b": 9.547, "c": 7.771}, "sites": [["Mg", "4c", 0, 0.046, 0.25], ["Ru", "4c", 0, 0.7742, 0.25], ["Si", "8f", 0, 0.3633, 0.03]], "relaxed_in": "r²SCAN", "starting_structure": "a guess, made by putting other elements into a known structure and scaling its cell"}, "values": {"sites": {"Ru": {"isomer_shift_mm_per_s": -0.28, "quadrupole_coupling_mm_per_s": 0.75, "Vzz_1e21_V_per_m2": 9.63, "asymmetry": 0.09, "Vzz_axis": "along a"}}}, "ground_state": {"method": "r²SCAN", "program": "dft", "energy_above_hull_meV_per_atom": 55, "magnetic_order": "none"}, "notes_on_the_results": {"notes": ["By Löwdin's projections, Ru's d orbitals hold 7.70 electrons, and dxy + dx²−y² − (dxz + dyz)/2 − dz² is +0.11, with z along the axis of Vzz. These counts move charge from anions to cations, so they compare only between sites with like neighbours, and to about 0.03 electron. A positive imbalance makes Vzz more positive, but uneven p orbitals, which aren't counted, often outweigh it."]}, "run_times": {"this_property": ["r²SCAN single point with electric field gradients, 2 runs (8 atoms): 10 s (1,680 k-points) and 13 s (3,456 k-points) on 16 vCPUs (AMD EPYC).", "r²SCAN single point (8 atoms, 800 k-points): 21 s on 4 vCPUs (AMD EPYC).", "Together these used 7.5 vCPU-minutes."]}}